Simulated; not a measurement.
{"formula": "CsAs4F13", "space_group": "I-4", "property": "second-order optical susceptibility", "method": {"name": "r²SCAN perturbation theory to third order, for the electrons at low frequency with the ions held", "program": "The DFT code, with our own scripts for the figures over directions", "known_error": "In our tests on 17 crystals with gaps over 1.5 eV in r²SCAN, a main entry was typically 15% from the one measured with infrared light and at worst 3 times it, in NaNO₂, and small entries were far rougher."}, "notes": ["The response has local fields but no excitons, and keeps r²SCAN's own gap, which is about 5.9 eV on its k-mesh, though a mesh can miss the band edges.", "d is half of χ⁽²⁾, in Voigt's notation with x, y and z along a, b and c. Symmetry, and Kleinman's at low frequency, gives the entries that aren't listed, and all change sign in the inverted crystal.", "A powder's d is Kurtz and Perry's root mean square over orientations, which ignores phase matching. The largest d is a size, without its sign.", "Miller's ratio is the powder's d over the cube of the mean linear susceptibility.", "The remaining notes are on the crystal's structure and ground state.", "The gap of a halide in r²SCAN is typically 25 to 35% too narrow, by our tests."], "values": {"powder_d_pm_per_V": 0.56, "largest_d_with_pump_and_harmonic_polarised_alike_pm_per_V": 0.76, "light_polarised_for_that_d": "at θ = 55° from z and φ = 14° from x", "d_pm_per_V": {"d31": 0.58, "d14": 0.32}, "refractive_indices_for_light_polarised": {"across c": 1.501, "along c": 1.52}, "miller_ratio_pm_per_V": 0.271}, "structure": {"cell": {"a": 9.503, "c": 6.759}, "sites": [["Cs", "2a", 0, 0, 0], ["As", "8g", 0.0137, 0.3055, 0.4844], ["F", "2c", 0, 0.5, 0.25], ["F", "8g", 0.0764, 0.1658, 0.6367], ["F", "8g", 0.0835, 0.6463, 0.9237], ["F", "8g", 0.1141, 0.2409, 0.2885]], "relaxed_in": "r²SCAN", "starting_structure": "a measured one from the Crystallography Open Database"}, "ground_state": {"method": "r²SCAN", "program": "dft", "energy_above_hull_meV_per_atom": 0, "magnetic_order": "none"}, "run_times": {"this_property": ["r²SCAN DFPT Raman tensors and χ⁽²⁾ with their ground state (18 atoms, 3×3×3 k-mesh, further k-points of its own for the field's response): 19 s on 16 vCPUs (AMD EPYC)."]}}